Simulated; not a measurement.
{"fragment": "CCCHCCHO", "formula": "C5H2O", "face": "Cu(111)", "about": "Part of a network of reactions for the thermal atomic layer deposition of Cu on itself. The slab was cut from the crystal at rev-vdW-DF2's lattice (a = 3.608 Å), and is 6.2 Å thick, with its lowest 50% of atoms held. In rev-vdW-DF2's tests of this slab with Cl, CO and an adatom, a finer k-mesh than the energies' moved an energy of adsorption by up to 0.02 eV (1.4%), a wider cell (where the site was the same) by 0.03 eV (2.2%), and more held layers by 0.04 eV (3.0%), where the percentages are of those energies' mean size.", "method": "Plane-wave PAW DFT. rev-vdW-DF2 made the structures and vibrations, from starts that learned potentials proposed, and r²SCAN+rVV10, optB88-vdW and RPBE are single points on those structures. optB88-vdW is close kin to rev-vdW-DF2, so their agreement shows little, and RPBE has no dispersion, so it binds large fragments too weakly. A star marks what is adsorbed. Each fragment is alone in its cell on a clean face, where a film that grows is crowded and rough. Energies are electronic, with no zero-point energy unless they say so. The slab is Cu64, with its lowest 32 atoms held, in a cell of 0.90 nm² by 22.5 Å, with a dipole correction. Its k-mesh is 2×2 shifted for structures and 4×4 shifted for energies, which are extrapolated from a Gaussian smearing of 0.2 eV. Each energy had a search for lower electronic states. rev-vdW-DF2's also tested for a magnet, and the other methods have spin only where it found one. Free molecules and solids were relaxed in rev-vdW-DF2 too, in cells and meshes of their own, and each method has one cutoff for them and the slab. Atoms count as bonded within 1.22 times the sum of their covalent radii plus 0.1 Å, and hollows of different stacking aren't told apart. Wavenumbers are with the slab held still, so by the reduced mass the stretch of a bond to one of its atoms is too low, by up to about half where that atom is much the lighter.", "search": "The learned potential PET-MAD relaxed 112 starts, which were made by docking it at random sites. It then tried 96 changes to the lowest. Another learned potential relaxed 144 more starts. DFT relaxed 5 of the proposed structures.", "known_errors": ["Against 9 binding energies of H, O and small molecules on Ru, Rh and Ir, derived from measurements, the mean absolute error was 0.33 eV (29% of the mean size) in rev-vdW-DF2, 0.49 (43%) in r²SCAN+rVV10, 0.33 (29%) in optB88-vdW and 0.29 (25%) in RPBE. In rev-vdW-DF2, all of them were too strong. RPBE's error is mostly that of NH₃ and two alkanes, which it binds too weakly or not at all. In rev-vdW-DF2, 7 differences between them of over 0.2 eV (0.61 on average) were 25% off, and 100% had the right sign. So rev-vdW-DF2 missed our pass mark (0.2 eV and 25%, with differences under 50% off and 85% right in sign). Trends between faces are barely tested. No measured case had a halogen, a precursor or a large ligand, or was on Mo or a compound.", "A random 75 early fragments were searched again, about three times as hard and from another seed. In rev-vdW-DF2 that found a state over 0.1 eV lower (3% of a mean formation energy) in 6 of them, by at most 0.8 eV. The larger ones among them had had about 50 to 65 starts on PET-MAD, where later ones have 112."], "first_starts_that_became_something_else_on_PET-MAD": {"cyclo[C(CHO)CCCH]*": 2, "[O][CH][C]1[C]2[C][CH]21*": 1, "CCC(CH)CHO*": 1, "CCHC(C)CHO*": 1, "others": 1}, "formation_energy_eV": {"reaction": "5 CH4(g) + H2O(g) → CCCHCCHO* + 10 H2(g)", "rev-vdW-DF2": 8.55, "r²SCAN+rVV10": 9.09, "optB88-vdW": 8.4, "RPBE": 10.25, "range": "1.85 eV, 20% of their mean size (0.69 eV without RPBE)", "signs": "agree"}, "in_rev-vdW-DF2": {"bonded": "C to 3 Cu; C to 1 Cu; C to 2 Cu; O to 1 Cu", "bonds_to_the_slab_Å": {"C1–Cu(s)": [2.0, 2.0, 2.06], "C2–Cu(s)": [2.22], "C5–Cu(s)": [2.12, 2.13], "O8–Cu(s)": [2.04]}, "own_bonds_Å": {"C1–C2": 1.28, "C2–C3": 1.38, "C3–H4": 1.1, "C3–C5": 1.42, "C5–C6": 1.44, "C6–H7": 1.11, "C6–O8": 1.25}, "bader_charge_e": -1.06, "bader_charges_e": {"C1": -0.3, "C2": -0.35, "C3": 0.06, "H4": 0.05, "C5": -0.28, "C6": 0.82, "H7": 0.04, "O8": -1.1}, "work_function_eV": {"clean": 5.02, "with_it": 4.5}, "d_band_centre_of_the_bonded_atoms_when_clean_eV": -2.44, "largest_move_of_a_slab_atom_Å": 0.14, "wavenumbers_cm-1": "88 127 146 210 246 248 252 266 370 380 404 506 655 792 925 1052 1122 1175 1325 1371 1479 1822 2873 2996", "poses_and_their_eV_above_it_on_the_structures_mesh": [["C to 3 Cu; C to 1 Cu; C to 2 Cu; O to 1 Cu", 0.0], ["C to 3 Cu; C to 1 Cu; C to 2 Cu; O to 1 Cu", 0.02], ["C to 3 Cu; C to 1 Cu; C to 2 Cu; O to 1 Cu", 0.05], ["C to 3 Cu; C to 1 Cu (×2); O to 1 Cu", 0.07]], "structure_Å": "C1 0.00 0.00 1.39; C2 0.94 -0.54 2.07; C3 2.02 -1.16 2.66; H4 2.08 -1.20 3.75; C5 3.03 -1.75 1.86; C6 4.09 -2.36 2.61; H7 4.04 -2.33 3.72; O8 5.09 -2.94 2.11; Cu(s) -1.38 -0.68 0.12; Cu(s) -0.10 1.54 0.12; Cu(s) 1.21 -0.70 -0.13; Cu(s) 2.51 -2.88 0.14; Cu(s) 3.75 -0.73 0.14; Cu(s) 5.13 -2.96 0.07"}, "run_times": ["a search for a fragment's poses with the learned potential PET-MAD (72 atoms): 657 s on 16 vCPUs (AMD EPYC).", "relaxations with a learned potential, and not DFT (72 atoms): 24 s on one shared H100.", "rev-vdW-DF2 relaxation of a slab, 6 runs (64 to 72 atoms): 33 to 344 s each on 16 vCPUs (AMD EPYC, Intel Xeon).", "rev-vdW-DF2 single point on a slab, with a search for lower electronic states, 3 runs (64 to 72 atoms): 61 to 745 s each on 16 vCPUs (AMD EPYC, Intel Xeon).", "r²SCAN+rVV10 single point on a slab, with a search for lower electronic states, 2 runs (64 to 72 atoms): 156 to 720 s each on 16 vCPUs (AMD EPYC, Intel Xeon).", "optB88-vdW single point on a slab, with a search for lower electronic states, 2 runs (64 to 72 atoms): 51 to 191 s each on 16 vCPUs (AMD EPYC, Intel Xeon).", "RPBE single point on a slab, with a search for lower electronic states, 2 runs (64 to 72 atoms): 42 to 69 s each on 16 vCPUs (AMD EPYC, Intel Xeon).", "rev-vdW-DF2 force constants of an adsorbate by finite differences in the DFT code, 2 runs (72 atoms): 814 to 1,322 s each on 16 vCPUs (AMD EPYC, Intel Xeon)."]}